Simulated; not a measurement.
{"formula": "SrIn12Bi6", "space_group": "R-3", "property": "plasma frequency and Fermi velocity", "method": {"name": "r²SCAN+rVV10", "program": "The DFT code and BoltzTraP2 26.3.1", "known_error": "In our tests on 28 metals, its plasma frequencies missed the measured ones by 13% in the median and were mostly too high, most of all in the magnets Fe and FeSn, at 1.7 and 2.6 times the measured."}, "notes": ["BoltzTraP2 interpolated the bands from 3758 irreducible k-points. The sums over the Fermi surface are at 300 K, without spin–orbit coupling. The plasma frequency is Drude's, unscreened. All electrons are taken to have one mean free path λ, which isn't calculated. Correlations that make electrons heavier are left out."], "structure": {"cell": {"a": 10.853, "c": 16.568}, "sites": [["Sr", "3a", 0, 0, 0], ["In", "18f", 0.0305, 0.1833, 0.1774], ["In", "18f", 0.0657, 0.2055, 0.4243], ["Bi", "18f", 0.0422, 0.4713, 0.36]], "relaxed_in": "r²SCAN+rVV10", "starting_structure": "a calculated one from the Alexandria database"}, "values": {"plasma_frequency_eV": 3.7, "rms_fermi_velocity_1e5_m_per_s": 5.67, "resistivity_times_mean_free_path_1e-16_ohm_m2": 21.7, "lowest_plasma_frequency_eV": 3.64, "highest_plasma_frequency_eV": 3.81, "resistivity_times_mean_free_path_along_best_axis_1e-16_ohm_m2": 20.7, "resistivity_times_mean_free_path_along_worst_axis_1e-16_ohm_m2": 22.2}, "ground_state": {"method": "r²SCAN+rVV10", "program": "dft", "energy_above_hull_meV_per_atom": 80, "magnetic_order": "none"}, "notes_on_the_results": {"notes": ["The plasma frequency is 3.64 eV in the ab plane and 3.81 along c, with a root mean square of 3.70. On their own k-mesh, these sums have 0.48 states per eV and atom at the Fermi level.", "The resistivity times λ is 22.2 × 10⁻¹⁶ Ω m² in the ab plane and 20.7 along c, with a harmonic mean of 21.7."]}, "run_times": {"this_property": ["r²SCAN+rVV10 single point with band energies, 14 runs (19 atoms, 100 k-points): from 14 s (bands at 30 k-points) to 5.3 min (bands at 847 k-points) on 16 vCPUs, summing to 30 min.", "BoltzTraP2, band interpolation and Boltzmann transport, 5 runs (19 atoms, 8 bands): from 2 s (30 irreducible k-points) to 17 s (1,693 irreducible k-points) on 4 vCPUs (Intel Xeon), summing to 32 s.", "BoltzTraP2, band interpolation and Boltzmann transport (19 atoms, 8 bands, 3,758 irreducible k-points): 24 s on 32 vCPUs (AMD EPYC).", "Together these used 8.2 vCPU-hours."]}}